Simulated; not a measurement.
{"formula": "C16H13Br2NO", "space_group": "P2_1/m", "property": "relaxed structure and formation energy", "method": {"name": "r²SCAN+rVV10", "program": "dft", "known_error": "On molecular and organic crystals with hydrogen in our tests, none with a Hubbard U, it put 14 formation energies 0.1 eV per atom below their measured enthalpies, and made volumes 5% too small, on average. Its competing phases and elements may have used any of our builds. Put on one zero, their energies agreed within 0.13 meV per atom in nine of ten, but about one magnetic run in fifty ended in another state."}, "notes": ["The hull is built from a list of measured and predicted phases of these elements, in the same method. Most of those were relaxed by a learned potential and then loosely by DFT, which in a few left the potential's cell as it was.", "The formation energy leaves out zero-point energy, which matters with so much hydrogen.", "The cohesive energy is relative to free atoms, and not to free molecules.", "An organic compound can lie far above the hull and still keep, since its bonds change only over high barriers.", "The groups are judged by their atoms' distances, and leave out bonds to metals.", "A label such as C1 counts that element's sites, in the structure's order.", "The formation energy is relative to graphite, H₂ molecules, O₂ molecules, N₂ molecules and solid Br₂.", "Our list of phases has no other structure of this formula, so none was compared.", "In a crystal of molecules, the gap in r²SCAN+rVV10 was typically 35 to 45% narrower than by G₀W₀ in our tests."], "values": {"formation_energy_eV_per_atom": -0.061, "energy_above_hull_meV_per_atom": 232, "cohesive_energy_eV_per_atom": 5.04, "band_gap_eV": 2.26, "gap_is_direct": true, "least_direct_gap_eV": 2.26, "density_g_per_cm3": 1.94, "volume_Å3_per_atom": 10.26, "magnetic_order": "none", "covalent_groups_of_non_metals_per_formula_unit": {"C16H13Br2NO": 1}, "dimensions_of_bonding": 0, "is_polar": false, "nearest_neighbours_Å": {"H–O": 1.02, "C–H": 1.08, "C–N": 1.31, "C–O": 1.32, "C–C": 1.38, "C–Br": 1.89}, "neighbours": {"C1 and C2": "1 N at 1.31 to 1.40 Å and 2 C at 1.39 to 1.53 Å", "C3, C6, C7, C8, C10 and C14": "1 H at 1.08 to 1.09 Å and 2 C at 1.38 to 1.41 Å (C–C–C 118 to 121°)", "C4": "4 C (1 at 1.50, 1 at 1.53 and 2 at 1.54 Å)", "C5 and C13": "3 C at 1.38 to 1.50 Å", "C9 and C12": "2 C at 1.38 to 1.40 Å (121 to 122° apart) and 1 Br at 1.89 to 1.90 Å", "C11": "1 O at 1.32 Å and 2 C at 1.40 and 1.43 Å", "C15": "3 H at 1.09 Å and 1 C at 1.54 Å", "H1, H2, H3, H4, H5, H7, H8, H9 and H10": "1 C at 1.08 to 1.09 Å", "H6": "1 O at 1.02 Å, facing 1 N at 1.59 Å (O–H···N 151°)", "O": "1 H at 1.02 Å and 1 C at 1.32 Å", "N": "2 C at 1.31 and 1.40 Å (109° apart)", "Br1 and Br2": "1 C at 1.89 to 1.90 Å"}, "lowest_mixture_of_other_formulas": [{"formula": "C", "share_of_atoms": 0.439}, {"formula": "CH4", "space_group": "I-43m", "share_of_atoms": 0.227, "formation_energy_eV_per_atom": -0.258, "structure_is_from": "the Materials Project"}, {"formula": "NH4Br", "space_group": "P-43m", "share_of_atoms": 0.182, "formation_energy_eV_per_atom": -0.6, "structure_is_from": "the Materials Project"}, {"formula": "(H3O)Br", "space_group": "R3m", "share_of_atoms": 0.151, "formation_energy_eV_per_atom": -0.827, "structure_is_from": "the Materials Project"}], "energy_above_that_mixture_meV_per_atom": 232}, "structure": {"cell": {"a": 8.54, "b": 6.772, "c": 12.288, "beta": 107.66}, "sites": [["C", "2e", 0.0155, 0.25, 0.3857], ["C", "2e", 0.1022, 0.25, 0.574], ["C", "2e", 0.1055, 0.25, 0.6878], ["C", "2e", 0.2027, 0.25, 0.4155], ["C", "2e", 0.247, 0.25, 0.5436], ["C", "2e", 0.2586, 0.25, 0.7709], ["C", "2e", 0.398, 0.25, 0.6259], ["C", "2e", 0.4029, 0.25, 0.7403], ["C", "2e", 0.6185, 0.25, 0.1477], ["C", "2e", 0.6719, 0.25, 0.0523], ["C", "2e", 0.7276, 0.25, 0.2589], ["C", "2e", 0.8396, 0.25, 0.0669], ["C", "2e", 0.8993, 0.25, 0.2721], ["C", "2e", 0.9522, 0.25, 0.1744], ["C", "4f", 0.2707, 0.0621, 0.3759], ["H", "2e", 0.0817, 0.25, 0.183], ["H", "2e", 0.2648, 0.25, 0.8605], ["H", "2e", 0.5108, 0.25, 0.6029], ["H", "2e", 0.5218, 0.25, 0.8048], ["H", "2e", 0.5832, 0.25, 0.9684], ["H", "2e", 0.7707, 0.25, 0.4181], ["H", "2e", 0.9929, 0.25, 0.7112], ["H", "4f", 0.2281, 0.0423, 0.2836], ["H", "4f", 0.2357, 0.5676, 0.4159], ["H", "4f", 0.4045, 0.0724, 0.4017], ["O", "2e", 0.6702, 0.25, 0.3477], ["N", "2e", 0.9646, 0.25, 0.4762], ["Br", "2e", 0.3891, 0.25, 0.1242], ["Br", "2e", 0.9132, 0.25, 0.9356]], "relaxed_in": "r²SCAN+rVV10", "before_relaxation": {"source": "a measured one from the Crystallography Open Database", "space_group": "P2_1/m", "cell": {"a": 8.675, "b": 6.971, "c": 12.319, "beta": 107.23}, "sites": [["C", "2e", 0.0176, 0.25, 0.3859], ["C", "2e", 0.1022, 0.25, 0.5737], ["C", "2e", 0.1031, 0.25, 0.6869], ["C", "2e", 0.2027, 0.25, 0.4154], ["C", "2e", 0.2451, 0.25, 0.5432], ["C", "2e", 0.2531, 0.25, 0.7698], ["C", "2e", 0.3925, 0.25, 0.6255], ["C", "2e", 0.3956, 0.25, 0.7395], ["C", "2e", 0.6271, 0.25, 0.1478], ["C", "2e", 0.6812, 0.25, 0.0525], ["C", "2e", 0.7342, 0.25, 0.2585], ["C", "2e", 0.8463, 0.25, 0.0673], ["C", "2e", 0.9024, 0.25, 0.272], ["C", "2e", 0.956, 0.25, 0.1748], ["C", "4f", 0.2694, 0.0671, 0.3755], ["H", "2e", 0.082, 0.25, 0.181], ["H", "2e", 0.255, 0.25, 0.8573], ["H", "2e", 0.503, 0.25, 0.6032], ["H", "2e", 0.514, 0.25, 0.8038], ["H", "2e", 0.589, 0.25, 0.968], ["H", "2e", 0.772, 0.25, 0.415], ["H", "2e", 0.994, 0.25, 0.7128], ["H", "4f", 0.23, 0.048, 0.2846], ["H", "4f", 0.233, 0.558, 0.4133], ["H", "4f", 0.4015, 0.075, 0.4025], ["O", "2e", 0.6742, 0.25, 0.3461], ["N", "2e", 0.9662, 0.25, 0.4756], ["Br", "2e", 0.4025, 0.25, 0.1245], ["Br", "2e", 0.9199, 0.25, 0.9372]]}}, "measured": ["Measured at 173 K: a = 8.675 Å, b = 6.971 Å, c = 12.319 Å and β = 107.23° (Stoerkler et al., Chemical science, 2024; COD 1571447). The relaxed volume is 4.8% smaller. In the measured cell, the relaxed fractional coordinates put every atom within 0.12 Å of its measured place."], "notes_on_the_results": {"notes": ["DFT reaches this structure both by itself and after a learned potential has taken the relaxation's first steps. No distortion of lower symmetry was looked for, except any that an order of spins or orbitals brings, so the crystal may be unstable against one.", "The strongest bonds, judged by their lengths, form separate C₁₆H₁₃ONBr₂ groups, and the shortest contact between those is H–H at 1.92 Å. Between atoms other than H it is C–C at 3.41 Å.", "No moments survive from a start with parallel spins.", "The band gap is direct, at Γ."]}, "run_times": {"relaxation_and_ground_state": ["The learned potential PET-MAD, first guess at the structure, which DFT may not use (66 atoms): 37 s on 4 vCPUs (AMD EPYC).", "r²SCAN+rVV10 single point, 2 runs (66 atoms, 12 k-points, spin-polarised): 11 to 15 s each on 16 vCPUs (AMD EPYC).", "r²SCAN+rVV10 relaxation, 5 runs (66 atoms): from 12 s (18 k-points, 2 steps) to 27 s (12 k-points, 12 steps) on 16 vCPUs (AMD EPYC), summing to 89 s.", "r²SCAN+rVV10 single point with band energies, 2 runs (66 atoms, 18 k-points): 10 s (bands at 11 k-points) and 14 s (bands at 44 k-points) on 16 vCPUs.", "Together these used 40 vCPU-minutes."]}}